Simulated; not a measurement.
{"formula": "Ba2Ge2Te5", "space_group": "Pna2_1", "property": "point defect", "of": {"defect": "Br on Te's site", "site": ["Te", "4a", 0.0811, 0.7013, 0.5549]}, "method": {"name": "DD-RSH-CAM supercell at one k-point, with the atoms held where r²SCAN+rVV10 left them after a search in PBEsol, and corrected for its size", "program": "VASP 6.6.1, with our DFT code for the band gap and the permittivities, and pydefect 0.10.1 for the correction", "known_error": "Seventeen donors' levels were 0.19 eV from measured ones on average, but the six deeper than 0.1 eV were 0.4 off and the worst 1.7."}, "notes": ["Only the nearest neighbours are listed, so longer bonds may be left out.", "The remaining notes are on the crystal's structure and ground state.", "Without spin–orbit coupling, a narrow gap in r²SCAN+rVV10 of a compound of Sb, Te, Hg or Tl can be too wide as well as too narrow."], "values": {"host_band_gap_eV": 1.49, "stable_charges": [1, -1], "further_charges_may_be_stable": true, "transition_levels": [{"charges": "+1/-1", "above_valence_band_eV": 1.23, "below_conduction_band_eV": 0.26}]}, "structure": {"cell": {"a": 13.426, "b": 9.211, "c": 9.993}, "sites": [["Ba", "4a", 0.1658, 0.1044, 0], ["Ba", "4a", 0.181, 0.0613, 0.4829], ["Ge", "4a", 0.0223, 0.3213, 0.6901], ["Ge", "4a", 0.0634, 0.5246, 0.3563], ["Te", "4a", 0.0044, 0.9545, 0.2382], ["Te", "4a", 0.0551, 0.6774, 0.9483], ["Te", "4a", 0.0811, 0.7013, 0.5549], ["Te", "4a", 0.2116, 0.3766, 0.2624], ["Te", "4a", 0.2151, 0.3441, 0.7178]], "relaxed_in": "r²SCAN+rVV10", "starting_structure": "a calculated one from the Materials Project"}, "ground_state": {"method": "r²SCAN+rVV10", "program": "our DFT code", "energy_above_hull_meV_per_atom": 0, "magnetic_order": "none"}, "notes_on_the_results": {"notes": ["Charges from +1 to −1 were calculated, in a supercell of 72 atoms whose images lie 13.6 Å apart. There, at one mean-value k-point, away from Γ, VASP relaxed 13 defect structures with PBEsol, and then, with r²SCAN+rVV10, the best at each charge that the defect held. A relaxation stops, often at its first step in the second functional, once it is predicted to gain under 4 meV more in the first or 8 meV in the second, and that gain is counted. One that runs out of steps may have up to 50 meV left. The size correction (after Kumagai and Oba) uses a static permittivity of 13.5 to 14.6 by axis. Of three sites it is on the one that is lowest at a charge of +1, by 0.22 and 0.71 eV in PBEsol. Its other charges were started only there, and on another site its levels may differ. Of the five sites that Te has, only three were calculated.", "VASP then ran DD-RSH-CAM on three of the defect's structures and on the perfect cell, with the atoms held. Those are the states that were stable in r²SCAN or might become so, and the hybrid hasn't tested any other charge. The valence-band top is the perfect cell's highest level, moved by r²SCAN's step from its k-point to the true top, and the gap of 1.5 eV is DD-RSH-CAM's by our DFT code. These values leave out spin–orbit coupling, which narrows the ground state's gap by 0.04 eV. DD-RSH-CAM's share of exact exchange falls from 100% at short range to 11% at long range, which is the inverse of the crystal's electronic permittivity, and is half way between at 0.4 Å.", "As the Fermi level rises through the gap, the defect's charge goes from +1 to −1. (+1/−1) lies 1.23 eV above the valence-band top and 0.26 eV below the conduction-band bottom. It takes more than one electron at once, but there the charge 0 lies 0.01 eV higher, so near that a negative U isn't shown.", "Counting from the valence-band top, the study from r²SCAN+rVV10's energies, in HSE06's gap of 1.3 eV, has (+1/0) at 1.09 eV; (0/−1) at 1.13 eV. That puts (+1/0) 0.26 eV and (0/−1) 0.22 eV below HSE06's conduction-band bottom.", "At a charge of +1, it has 3 Ba at 3.30 to 3.83 Å, 3 Ge at 3.77 to 4.00 Å and 3 Te at 3.83 to 3.98 Å, where Te had 3 Ge at 2.58 to 3.91 Å, 1 Ba at 3.81 Å and 2 Te at 3.83 Å, and lies 0.3 Å off the site, and one Ge atom has moved 1.3 Å away from the defect's site. At a charge of −1, it has 3 Ba at 3.31 to 3.80 Å, 1 Ge at 3.38 Å and 3 Te at 3.71 to 4.01 Å, where Te had 1 Ge at 2.58 Å, 1 Ba at 3.81 Å and 3 Te at 3.83 to 3.95 Å (of which 1 Ge is now 4.11 Å away), and lies 0.3 Å off the site, and one Ge atom has moved 1.5 Å away from the defect's site."]}, "run_times": {"this_property": ["Our DFT code, r²SCAN DFPT permittivity and Born charges with their ground state (36 atoms, 24 k-points, further k-points of its own for the field's response): 2.8 min on 16 vCPUs (AMD EPYC).", "Our DFT code, RPA@r²SCAN dielectric matrix at one q-point with its ground state (36 atoms, 1 k-point, 5,156 empty bands, 100 eV screening cutoff): 11 min on 16 vCPUs (Intel Xeon).", "Our DFT code, DD-RSH-CAM single point (36 atoms, 4 k-points): 8.2 min on 32 vCPUs (Intel Xeon).", "Our DFT code, DD-RSH-CAM's screened stand-in single point with band energies (36 atoms, 4 k-points, bands at 3 k-points): 14 min on 32 vCPUs (Intel Xeon).", "Our DFT code, r²SCAN single point (36 atoms, 8 k-points): 46 s on 4 vCPUs (AMD EPYC).", "Our DFT code, r²SCAN single point (36 atoms, 36 k-points): 34 s on 16 vCPUs (AMD EPYC).", "Our DFT code, r²SCAN single point with band energies, 4 runs (36 atoms, 8 k-points): from 39 s (bands at 14 k-points) to 1.8 min (bands at 53 k-points) on 16 vCPUs (AMD EPYC), summing to 4.3 min.", "Our DFT code, HSE06 single point with band energies (36 atoms, 4 k-points, bands at 3 k-points): 6.3 min on 32 vCPUs (Intel Xeon).", "Our DFT code, r²SCAN single point with band energies (36 atoms, 24 k-points, bands at 4 k-points): 44 s on 16 vCPUs (Intel Xeon).", "Our DFT code, r²SCAN DFPT Γ-point phonons, permittivity and Born charges with their ground state (36 atoms, 24 k-points, further k-points of its own for the field's response): 23 min on 16 vCPUs (Intel Xeon).", "pydefect, finite-size charge corrections, 14 runs: 2 to 3 s each on 4 vCPUs, summing to 34 s.", "Its runs, timed or not, include those on the perfect crystal, and the semilocal search for the defect's structures."]}}